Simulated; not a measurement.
{"formula": "BaZrO3", "space_group": "Pm-3m", "property": "the gap in a hybrid made for molecules, with unscreened exchange at long range", "method": {"name": "a long-range corrected hybrid, starting from the crystal as relaxed in r²SCAN", "program": "dft", "settings": {"hybrid": "CAM-B3LYP"}, "run_in": "CAM-B3LYP", "as_run": ["The DFT code calculated the crystal as relaxed in r²SCAN, with no atom moved, in CAM-B3LYP, which has 19% exact exchange at short range and 65% at long range, with parameters fitted to molecules."], "in_general": "CAM-B3LYP (Yanai et al., 2004) and LC-ωPBE (Vydrov and Scuseria, 2006) lack a crystal's screening. Spin–orbit coupling and zero-point motion are left out. Allowing for those, in our tests CAM-B3LYP's gaps were 1 to 3 eV too wide in semiconductors and main-group oxides, and LC-ωPBE's 4 to 5, reaching 5 and 7 with partly filled d shells. CAM-B3LYP was within about 1 eV in alkali halides and alkaline-earth fluorides. The DFT code gives the levels and the moments. Our own scripts find the band edges, taking levels between the k-mesh's points from a like hybrid of shorter range."}, "notes": ["The DFT code calculated the crystal as relaxed in r²SCAN, with no atom moved, in CAM-B3LYP, which has 19% exact exchange at short range and 65% at long range, with parameters fitted to molecules."], "values": {"band_gap_by_CAM-B3LYP_in_eV": 7.91}, "structure": {"cell": {"a": 4.205}, "sites": [["Ba", "1a", 0, 0, 0], ["Zr", "1b", 0.5, 0.5, 0.5], ["O", "3c", 0, 0.5, 0.5]], "relaxed_in": "r²SCAN", "starting_structure": "a measured one from the Crystallography Open Database"}, "notes_on_the_results": {"notes": ["Band gap (CAM-B3LYP): 7.91 eV, indirect, from R to Γ. The least direct gap is 8.15 eV, at Γ. r²SCAN's own gap is 3.73 eV, and its least direct gap is 3.96 eV."]}, "run_times": {"this_calculation": ["CAM-B3LYP single point (5 atoms, 5×5×5 k-mesh): 7 s on 16 vCPUs (Intel Xeon).", "The DFT code, double-range-separated hybrid single point with band energies (5 atoms, 5×5×5 k-mesh, bands at 3 k-points): 23 s on 16 vCPUs (Intel Xeon).", "Together these used 8.0 vCPU-minutes."]}}